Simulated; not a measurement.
{"kind": "the pinning of a ferroelectric domain wall by a point defect", "material": "Hf₀.₅Zr₀.₅O₂ (ordered, in planes that alternate along c)", "phase": "the polar orthorhombic phase (Pca2₁), with its long axis a, its polar and spacer layers of oxygen stacked along b, and its polar axis c. Its non-polar parent is taken as the cubic fluorite", "condition": "on its own relaxed lattice", "wall": "180° wall on (010), with the tetragonal pattern reversed and the polar layers in register, which is locally Pbca", "domains": "B is A under the operation (a,b,−c) about a cation's site of the cubic fluorite. The tetragonal pattern is the oxygen columns' alternating shift along a.", "route": "As the wall moves, the threefold oxygens pass through the cations' plane, into the next tetrahedron along c. A layer that is half switched shears towards the monoclinic phase, and isn't counted as a form of this wall.", "defect": "Al in place of Hf paired with a vacancy of O, with a charge of +1", "site": "at (0, 0, 0) and (−0.25, −0.25, 0.25) of the non-polar parent's cell. The oxygen's site has 3 cation neighbours in A and 3 in B", "method": "Plane-wave PAW DFT at 0 K, with no applied field and no zero-point energy, in our DFT code, whose builds are named with the runs below. The main method is r²SCAN+rVV10, on whose forces the structures were relaxed. The periodic cell has 168 sites and two walls, and is 35 Å long. Its vectors are held at the clean cell's, midway through a step. The defect repeats every 7.3 Å along the wall, one to 53 Å², and every energy is for that area. A uniform background balances its charge, with no correction. Its images make a charged sheet, whose field can attract a wall that is more polarisable than a domain. One wall was put at 4 places, 5.0 Å apart. At each, the defect began on its own site, wherever the switching had carried that, and its diffusion wasn't searched. Deep in a domain the defect lies 12.0 Å or more from either wall. Each time DFT relaxed it, the learned potential PET-MAD then relaxed 11 shaken copies, and DFT tried the lowest other forms that it found, and those from the wall's other places, if any. PET-MAD also relaxed up to 24 starts each time with one nearby oxygen moved by about 1 Å. DFT tried up to three low forms from those, and any like forms from the other places, short of a hop, which lowered none of the structures. Switching carries one part of the defect along, and a wall that leaves it behind wasn't calculated. A wall's stated distance leaves out any slide or lean of under a fifth of a step. At its lowest place, the host's moves and any empty site count from a clean cell whose wall lies only about there, which can shift them by 0.1 Å or more. A climbing elastic band joins each place to the next. It began on the clean wall's path, and on another too where PET-MAD found a lower one from other orders of the moving rows. The values in r²SCAN, PBEsol, LDA and HSE06 are single points on the main method's structures, stretched to each one's own lattice, which tend to agree better than separate relaxations would. Our DFT code's energies are on a shifted 2×2×1 k-mesh, at a cutoff of 540 eV (510 in HSE06). Its search for lower electronic states was on for each of those points, which were closed shells, without spin.", "numerical_checks": "For 55 cases in AlN, GaN and ZnO, a cell of 1.5 or 2 times the area, with longer columns, changed 54 bindings by 0.012 eV on average (7% of their mean size, and 0.15 eV at most, though some under 0.04 eV rose by half or more), and one by 0.22 eV, or 46% (GaN's N vacancy with a charge of +3, which took another form in the wider cell). But the barrier through the defect, less the clean wall's, fell in 46 of the 47 that have one, on average by about 100% of its mean size, and in nine enough to change its sign. For three defects in PbTiO₃, at 2.25 times the area, those two changes were 27% and 87%. For six at HfO₂'s Pbca wall, at twice the area, they were 7% and 104%, and for a charged vacancy the second changed sign. At another of HfO₂'s (010) walls three bindings fell by 8 to 38%, most for a charged vacancy that had held the wall partway through a step. So barriers, and such bindings, hold only for the cell that is named. Other walls of fluorites, and the niobates, hadn't been compared so. In 16 cases VASP's bindings on the same structures differed by 4% on average. Three times as many shaken copies changed none of 15 defects in AlN, HfO₂ and PbTiO₃ by over 1 meV, but shakes can miss a lower form altogether. Only fluorites can have had such starts, and the method says if they did. ", "series": ["The 180° wall on (010), with the tetragonal pattern reversed and the polar layers in register, which is locally Pbca, moving so that the threefold oxygens pass through the cations' plane, into the next tetrahedron along c, in Hf₀.₅Zr₀.₅O₂ (ordered, in planes that alternate along c), on its own relaxed lattice, with a defect at (0, 0, 0) and (−0.25, −0.25, 0.25) of the non-polar parent's cell, in a supercell of 168 sites, changing the defect", "The 180° wall on (010), with the tetragonal pattern reversed and the polar layers in register, which is locally Pbca, moving so that the threefold oxygens pass through the cations' plane, into the next tetrahedron along c, with Al in place of a cation paired with a vacancy of O, with a charge of +1, at (0, 0, 0) and (−0.25, −0.25, 0.25) of the non-polar parent's cell, in a supercell of 168 sites, changing the crystal"], "lab_check": "No measured wall energy, barrier or binding energy was found for HfO₂ or ZrO₂, so these values are unchecked. Of the first twelve 180° walls calculated in Hf₀.₅Zr₀.₅O₂, the main method's lowest is the one that is locally Pbca, which is the one that has been imaged (PMC8814215). That is a weak test, since earlier calculations agree. A preprint's line scans find more La at two of HfO₂'s walls than in the domains (arXiv:2603.15041), and our mark, set beforehand, was that La paired with a vacancy binds by over 0.05 eV at more than half of the walls. It does so at four of the six that were calculated, one of them by only 0.07 eV, and the other two give no binding, since the vacancy hops. That too is weak, as it tests only a sign, and our rule for telling a hop was settled after those runs.", "frame": "The wall lies in the xy plane, with the domain A above it and B below, and a step moves it upwards, so that B grows. From the non-polar parent, A's cations are shifted against its anions towards +x, and B's towards −x, and at a 90° wall both towards +z as well. A row is a line of atoms along x.", "meanings": "The binding energy is how far the lowest of the wall's places lies below the defect deep in the domain that it prefers. It's about zero or negative for a defect that repels the wall. It's counted from the named site, and another may be far lower even in a domain. The highest climb is the largest rise from any place to a later one as the wall passes, where steps beyond those calculated are taken to have the clean barrier.", "binding_energy_eV": {"r²SCAN+rVV10": 0.035, "r²SCAN": 0.039, "PBEsol": 0.036, "LDA": 0.032, "HSE06": 0.041}, "energy_deep_in_B_less_that_deep_in_A_eV": {"r²SCAN+rVV10": 0.001, "r²SCAN": 0.001, "PBEsol": 0.001, "LDA": 0.001, "HSE06": 0.001}, "clean_wall's_barrier_eV": {"r²SCAN+rVV10": 0.743, "r²SCAN": 0.774, "PBEsol": 0.729, "LDA": 0.766, "HSE06": 0.849}, "barrier_of_the_step_through_the_defect_upwards_and_downwards_eV": {"r²SCAN+rVV10": [0.474, 0.469], "r²SCAN": [0.487, 0.496], "PBEsol": [0.456, 0.467], "LDA": [0.463, 0.478], "HSE06": [0.521, 0.529]}, "highest_climb_to_pass_the_defect_upwards_and_downwards_eV": {"r²SCAN+rVV10": [1.007, 1.042], "r²SCAN": [1.044, 1.083], "PBEsol": [0.983, 1.018], "LDA": [1.016, 1.049], "HSE06": [1.125, 1.166]}, "agreement": "The methods agree on the sign of the defect's binding energy to the wall, and span 22% of the largest value. The methods agree on the sign of the barrier of the step through the defect, as the mean of its two directions, less the clean wall's, and span 17% of the largest value. The methods agree on the sign of the highest climb to pass the defect, in the harder direction, less the clean wall's barrier, and span 11% of the largest value.", "as_the_wall_passes": {"states": ["defect deep in A", "wall 8.2 Å below the pair's middle", "top of band 1", "wall 3.2 Å below the pair's middle", "top of band 2", "wall 1.9 Å above the pair's middle", "top of band 3", "wall 6.9 Å above the pair's middle", "defect deep in B"], "energies_eV": {"r²SCAN+rVV10": [0.0, 0.026, 1.007, 0.063, 0.537, 0.068, 0.703, -0.035, 0.001], "r²SCAN": [0.0, 0.027, 1.044, 0.051, 0.538, 0.042, 0.707, -0.039, 0.001], "PBEsol": [0.0, 0.025, 0.983, 0.062, 0.518, 0.051, 0.675, -0.036, 0.001], "LDA": [0.0, 0.025, 1.016, 0.079, 0.543, 0.065, 0.724, -0.032, 0.001], "HSE06": [0.0, 0.027, 1.125, 0.036, 0.557, 0.028, 0.76, -0.041, 0.001]}}, "in_r²SCAN+rVV10": {"clean_wall_energy_mJ_per_m2": -31, "single_domain": {"lattice_Å": {"a": 5.251, "b": 5.039, "c": 5.063}, "change_of_polarisation_as_the_wall_passes_by_Berry_phases_µC_per_cm2": 134.4}, "deep_in_A": {"Al in place of Hf": {"distances_to_the_nearest_counter_ions_Å": [1.81, 1.86, 1.88, 1.9, 1.98, 3.05, 3.19, 3.5], "Bader_charge": 2.59}, "a vacancy of O": {"distances_of_the_nearest_counter_ions_from_the_empty_site_Å": [2.16, 2.39, 2.43, 3.25]}, "from_the_first_part_to_the_second_Å": [0.56, -1.01, -2.14], "furthest_move_of_a_host_atom": "O, by 0.91 Å"}, "deep_in_B": {"Al in place of Hf": {"distances_to_the_nearest_counter_ions_Å": [1.81, 1.86, 1.88, 1.9, 1.98, 3.05, 3.19, 3.5], "Bader_charge": 2.59}, "a vacancy of O": {"distances_of_the_nearest_counter_ions_from_the_empty_site_Å": [2.16, 2.39, 2.43, 3.25]}, "from_the_first_part_to_the_second_Å": [-0.56, -1.01, -2.14], "furthest_move_of_a_host_atom": "O, by 0.91 Å"}, "at_the_lowest_of_the_wall's_places": {"Al in place of Hf": {"distances_to_the_nearest_counter_ions_Å": [1.81, 1.87, 1.88, 1.9, 1.97, 3.02, 3.19, 3.49], "Bader_charge": 2.59}, "a vacancy of O": {"distances_of_the_nearest_counter_ions_from_the_empty_site_Å": [2.15, 2.39, 2.44, 3.26]}, "from_the_first_part_to_the_second_Å": [-0.55, -1.01, -2.15], "furthest_move_of_a_host_atom": "O, by 0.91 Å"}}, "from_the_last_filled_level_to_the_first_empty_one_on_the_k-mesh_deep_in_A_deep_in_B_and_at_the_lowest_place_eV": {"about": "The charged sheet bends the bands across this cell, which can narrow these by 1 eV or more, and in a squat cell its images can widen them. So they're neither the crystal's gap nor a lone defect's level.", "r²SCAN+rVV10": [4.14, 4.14, 4.17], "HSE06": [5.21, 5.21, 5.25], "with_the_walls_and_no_defect": {"r²SCAN+rVV10": 4.6, "HSE06": 5.72}}, "structure_in_r²SCAN+rVV10": {"about": "The atoms within 3.9 Å of the first-named part of the defect at the lowest of the wall's places, in Å from it.", "atoms": ["Al 0.000 0.000 0.000", "O -0.157 0.855 -1.588", "O -1.257 1.066 0.876", "O 1.251 1.110 0.851", "O 1.217 -1.379 0.469", "O -1.222 -1.487 0.430", "O -0.625 -0.877 2.820", "Zr -2.551 -0.390 1.865", "O 2.891 0.339 -1.313", "Hf 0.029 2.595 1.867", "Zr 2.567 -0.382 1.879", "Hf 0.009 -2.633 1.921", "Zr 2.661 2.224 -0.382", "Zr -2.654 2.242 -0.331", "O -3.144 0.424 -1.465", "O -0.246 -3.291 -1.328", "O 2.111 -2.249 -2.178", "Hf 0.283 2.268 -3.056", "O -1.272 3.610 0.488", "Zr 2.409 -3.009 -0.331", "Zr -2.402 -3.027 -0.382"]}, "run_times": ["r²SCAN+rVV10 relaxation of the unit cell in our DFT code, with starts or steps proposed by the learned potential PET-MAD, and its Berry phases (12 atoms): 55 s on 8 vCPUs (AMD EPYC).", "r²SCAN+rVV10 relaxations and elastic bands of a clean wall in our DFT code, with starts or steps proposed by the learned potential PET-MAD (84 atoms): 2,424 s on 8 vCPUs (AMD EPYC).", "r²SCAN+rVV10 single points in our DFT code, with a search for lower electronic states (84 atoms): 437 s on 8 vCPUs (AMD EPYC).", "r²SCAN+rVV10 relaxations and elastic bands of the clean wall in the defect's cell, in our DFT code, with starts or steps proposed by the learned potential PET-MAD (168 atoms): 2,375 s on 16 vCPUs (AMD EPYC).", "r²SCAN+rVV10 relaxations of the defect with the wall at one place, in our DFT code, with starts or steps proposed by the learned potential PET-MAD, 6 runs (167 atoms): 224 to 530 s each on 16 vCPUs (AMD EPYC, Intel Xeon).", "r²SCAN+rVV10 relaxations in our DFT code, where the defect's forms at the wall's places differed, from each other's (167 atoms): 1,493 s on 16 vCPUs (AMD EPYC).", "a search by the learned potential PET-MAD for forms of the defect with one anion moved far, and r²SCAN+rVV10 relaxations in our DFT code of any low ones, 6 runs (167 atoms): 201 to 2,592 s each on 16 vCPUs (AMD EPYC, Intel Xeon).", "r²SCAN+rVV10 elastic bands of one step of the wall, in our DFT code, with starts or steps proposed by the learned potential PET-MAD, 3 runs (167 atoms): 838 to 928 s each on 16 vCPUs (AMD EPYC).", "r²SCAN+rVV10 single points in our DFT code, with a search for lower electronic states, 2 runs (167 to 168 atoms): 890 to 2,215 s each on 16 vCPUs (AMD EPYC).", "r²SCAN relaxation of the unit cell in our DFT code, with starts or steps proposed by the learned potential PET-MAD, and its Berry phases (12 atoms): 61 s on 8 vCPUs (AMD EPYC).", "r²SCAN single points in our DFT code, with a search for lower electronic states, 2 runs (167 to 168 atoms): 510 to 3,270 s each on 16 vCPUs (AMD EPYC, Intel Xeon).", "PBEsol relaxation of the unit cell in our DFT code, with starts or steps proposed by the learned potential PET-MAD, and its Berry phases (12 atoms): 62 s on 8 vCPUs (AMD EPYC).", "PBEsol single points in our DFT code, with a search for lower electronic states, 2 runs (167 to 168 atoms): 117 to 305 s each on 16 vCPUs (AMD EPYC).", "LDA relaxation of the unit cell in our DFT code, with starts or steps proposed by the learned potential PET-MAD, and its Berry phases (12 atoms): 55 s on 8 vCPUs (AMD EPYC).", "LDA single points in our DFT code, with a search for lower electronic states, 2 runs (167 to 168 atoms): 130 to 832 s each on 16 vCPUs (AMD EPYC, Intel Xeon).", "HSE06 relaxation of the unit cell in our DFT code, with starts or steps proposed by the learned potential PET-MAD (12 atoms): 60 s on 8 vCPUs (AMD EPYC).", "HSE06 single points in our DFT code, with a search for lower electronic states (168 atoms): 93 s on one H200.", "HSE06 single points in our DFT code, with a search for lower electronic states (167 atoms): 183 s on one H100."]}